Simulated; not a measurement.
{"formula": "SrIn3", "space_group": "P6_3/mmc", "property": "barrier to an atom's migration", "of": {"atom": "In", "mechanism": "vacancy", "path": "the easiest"}, "method": {"name": "r²SCAN in a supercell, on paths from nudged elastic bands in the learned potential PET-MAD", "program": "The DFT code, with UPET 0.3.1 and ASE 3.30 for the paths", "known_error": "For vacancies in eight pure metals in our tests, plain r²SCAN missed measured barriers by 0.12 eV on average."}, "notes": ["The barrier is the least energy, above the lowest form of one isolated vacancy, at which the hops that were found join into an endless path. The energy to make the vacancy, its binding to other defects, and zero-point motion are left out.", "The supercell has 48 atoms and repeats every 12.5 Å, with the crystal's lattice held. The vacancy is neutral, since the crystal is a metal.", "The potential's own figures and the size corrections come from structures that the learned potential PET-MAD relaxed and DFT didn't. The potential was trained on r²SCAN.", "Each energy has its own size correction, for the strain between the defect and its periodic copies, which the potential finds in a cell of 288 atoms.", "The search follows a limited number of forms and hops, and can miss a lower path.", "Fixed settings of the search for hops, unless a run says otherwise: BFGS relaxes the defect's forms to 0.015 eV/Å or for 150 steps, whichever comes first. Each hop is first relaxed halfway along, in up to 5 of the roomiest ways past the atoms in between. Only hops that may bear on a barrier, and a few more, get a band, by one of those ways. Another way gets one only if its middle lies below that band's top, so a lower way can be missed. A band starts with 5 to 9 images between its ends, and has springs of 1 eV/Å² and the improved tangent. FIRE moves it to 0.3 eV/Å or for 25 steps, and then, with its top image climbing and looser limits for the others, to 0.04 eV/Å or for 80 steps. A band that passes a resting place is split there. A top image that hasn't settled is then moved on its own, by BFGS. A hop is given up if its ends relax to other places, if over 0.12 eV/Å is left on its top image, or if an atom jumps over 2.2 Å between images. In a larger cell BFGS relaxes each form and saddle to 0.01 eV/Å or for 110 steps, with a saddle kept from moving along its unstable mode, or along its band if none is found. It counts as lost there if its fastest atom's distance to one of its 4 nearest neighbours changes by over 0.3 Å. Any band still running 120 minutes into the search is stopped, and so is any relaxation at 180 minutes.", "Fixed settings of the denser bands in PET-MAD: up to 12 hops that still have no saddle, and may decide the easiest path or the barrier that was asked for, get such bands from two starts, and keep the lower. Those have 7 to 35 images between their ends, whatever number the run has set, and springs of 5 eV/Å². FIRE moves them whole for up to 250 steps, and only then do their top images climb, by BFGS. They are given up 220 minutes into the search, and in this potential the search's other two limits on time are 180 minutes longer than usual.", "Fixed settings of DFT's correction of a hop: it takes up to 10 quasi-Newton steps, which start from the potential's force constants and move no atom over 0.2 Å. They end once the next is predicted to change the energy by under 0.02 eV, or 0.06 after the last that is allowed, and that change is added. A saddle whose first forces reach 0.15 eV/Å (rms) is also tested by a step off it, if any step is left.", "The remaining notes are on the crystal's structure and ground state.", "A real form can lie above another if it is made at high pressure or temperature. DFT can also misrank two forms, as r²SCAN puts rutile above anatase, and hcp Co above bcc."], "caution": "Some of these results are doubtful; see the notes after them.", "structure": {"cell": {"a": 7.264, "c": 5.065}, "sites": [["Sr", "2c", "1/3", "2/3", 0.25], ["In", "6h", 0.8518, 0.7036, 0.25]], "relaxed_in": "r²SCAN", "starting_structure": "a calculated one from the Materials Project"}, "values": {"barrier_eV": 0.33, "path_crosses_the_crystal": "along c", "hops_calculated_in_DFT": [{"between": "two In sites", "length_Å": 3.15, "saddle_above_the_lowest_form_eV": 0.33}], "neighbours_of_the_moving_atom": {"at_the_limiting_saddle": "4 In at 2.94 to 3.31 Å and 2 Sr at 3.33 Å", "nearest_other_atom_there": "In at 3.84 Å", "nearest_In_there_had_they_not_moved": "2.71 to 3.49 Å", "nearest_In_when_it_is_on_its_lattice_site": "6 at 3.15 to 3.23 Å"}, "size_correction_in_the_barrier_eV": -0.01, "by_the_learned_potential_alone": {"barrier_eV": 0.37, "energies_along_the_limiting_hop_without_size_correction_eV": [0.0, 0.14, 0.32, 0.38, 0.32, 0.13, 0.0], "limiting_hop_bows_by_Å": 0.0}}, "ground_state": {"method": "r²SCAN", "program": "dft", "energy_above_hull_meV_per_atom": 57, "magnetic_order": "none"}, "notes_on_the_results": {"notes": ["For the vacancy, DFT's energy is that of a structure which the potential relaxed and DFT didn't, since DFT's forces on it were already small. Only hops between In's own sites were tried, though in an alloy a path through another element's may be lower.", "On the potential's vacancy and saddle, r²SCAN found forces of 0.04 eV/Å (rms). Relaxing the saddle in r²SCAN moved atoms by up to 0.08 Å. That took 1 step for the saddle.", "Of 6 candidate hops, the potential has a finished band for 4. With no correction for the cell's size, it has the limiting hop's top at 0.38 eV. The lowest hops that this calculation left to the potential are one of 3.23 Å along a, with its top at 0.35 eV; one of 4.03 Å along a, at 1.05 eV; one of 4.51 Å, at 1.36 eV. Those with no finished band include one of 5.07 Å along c, whose roughly relaxed middle lies at 1.77 eV.", "Joining hops into one network in all three directions takes 1.08 eV, by a calculation that rests partly on structures which only the potential relaxed.", "In the supercell the potential has 0.38 eV for the saddle that limits its own easiest path, and on the same structures, with no atom moved, a second potential, PET-OMat, has 0.34 eV.", "The remaining notes are on the crystal's structure and ground state.", "Another structure of this formula, one from Alexandria in space group Cmcm, lies 19 meV per atom below the crystal."]}, "run_times": {"this_property": ["The learned potential PET-MAD, relaxations and nudged elastic bands for a vacancy's hops, then single points of the smaller cell in PET-OMat (47 atoms, at least 4 paths, minima and saddles relaxed again with 287 atoms): 2.7 min on 16 vCPUs (AMD EPYC).", "The learned potential PET-MAD, finite-difference Hessian to precondition DFT's steps, 2 runs (47 atoms): 33 s each on 4 vCPUs (AMD EPYC).", "r²SCAN single point, 3 runs (47 atoms, 50 k-points): 65 s to 1.7 min each on 16 vCPUs (AMD EPYC), summing to 4.4 min.", "Together these used 2.0 vCPU-hours."]}}